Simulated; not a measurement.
{"formula": "Ge2SiAs3", "space_group": "C2/m", "property": "refractive index and optical absorption", "method": {"name": "r²SCAN+rVV10 by independent particles, moved to HSE06's gap, without excitons, local fields, phonons or spin–orbit coupling", "program": "dft", "known_error": "In our tests on 54 crystals with direct gaps over 1.2 eV, it missed the refractive index measured below the gap by 3% on average, while Abbe numbers were about a quarter too high, and absorption near the edge was often only half the measured."}, "notes": ["Local fields would lower the index and the absorption most for light polarised perpendicular to its layers. In our tests on four layered semiconductors, that index less the one within the layers was 0.2 to 0.6 too high, so a large birefringence may be half the real one, and a small one many times too small or of the wrong sign.", "The onsets share the error of HSE06's gap. In our tests on 150 semiconductors to which it gave 1 to 4 eV, HSE06 missed the measured gap by 0.3 eV on average, and was up to about 1 eV too narrow in ionic ones.", "Coordinates of k are in the reciprocal axes of the conventional cell."], "caution": "Some of these results are doubtful; see the notes after them.", "values": {"refractive_index_at_long_wavelengths": 3.44, "electronic_permittivity": 11.9, "refractive_index_at_589_nm": 4.01, "refractive_index_at_589_nm_by_polarisation": {"along a": 3.88, "along b": 4.03, "perpendicular to the ab plane": 4.14}, "birefringence_at_long_wavelengths": 0.074, "birefringence_at_589_nm": 0.253, "abbe_number": null, "onset_of_direct_absorption_at_1_per_μm_eV": 1.54, "onset_above_band_gap_eV": 0.51, "onset_of_direct_absorption_at_10_per_μm_eV": 2.18, "direct_absorption_at_589_nm_per_μm": 9.3, "efficiency_of_an_ideal_solar_cell_0.5_μm_thick_by_direct_absorption_percent": 23.6}, "structure": {"cell": {"a": 16.155, "b": 3.739, "c": 9.64, "beta": 105.27}, "sites": [["Ge", "4i", 0.1294, 0, 0.4183], ["Ge", "4i", 0.2409, 0, 0.2891], ["Si", "4i", 0.4342, 0, 0.912], ["As", "4i", 0.1491, 0, 0.043], ["As", "4i", 0.1586, 0, 0.6806], ["As", "4i", 0.4659, 0, 0.6813]], "relaxed_in": "r²SCAN+rVV10", "starting_structure": "a calculated one from the Open Quantum Materials Database"}, "ground_state": {"method": "r²SCAN+rVV10", "program": "dft", "energy_above_hull_meV_per_atom": 7, "magnetic_order": "none"}, "notes_on_the_results": {"notes": ["Every transition is moved up by 0.32 eV, which makes the least direct gap 1.04 eV, as in HSE06. That is also its band gap.", "The transition across r²SCAN+rVV10's least direct gap, at the zone-boundary point k = (1, 0, −0.5), is allowed: its Kane energy 2|p|²/m is 1.35 eV, as a mean over polarisations.", "Direct absorption that is under 1 per μm, but can still matter in a thick piece, begins at the least direct gap of 1.04 eV.", "Some polarisation reaches 1 per μm at 1.08 eV, and at 1.83 eV all of them do, a spread of 0.74 eV. The first polarisation lies nearly perpendicular to the bc plane and the last perpendicular to the ab plane, 81° apart. In between, the strongest absorption falls back to 1.5 per μm, at 1.40 eV.", "Up to 8 eV, the mean ε₂, smoothed by 0.1 eV, has a peak of 24 at 4.4 eV.", "Light of 589 nm lies above the direct gap, so the index there is the real part of a complex one, which we haven't tested and which can change fast with the wavelength. The mean index rises by 0.1266 from 656 to 486 nm, for an Abbe number of 23.8, which doesn't count, since the crystal absorbs at or near those wavelengths.", "Sunlight (AM1.5G) offers 46.2 mA/cm² above the band gap of 1.04 eV, of which a film 500 nm thick on a mirror, with no reflection at its front, absorbs 34.7. With only the radiative loss of a perfect absorber with that gap, a film's efficiency would be 23.6%.", "The remaining notes are on the crystal's structure and ground state.", "Another structure of this formula, one from OQMD in space group C2/m too but with its atoms arranged differently, lies 5 meV per atom below the crystal.", "At its size, the gap in r²SCAN+rVV10 is typically 20 to 40% too narrow, by our tests, and can be under half the real one."]}, "run_times": {"this_property": ["HSE06 single point with band energies (12 atoms, 60 k-points, bands at 5 k-points): 28 s on 16 vCPUs (AMD EPYC).", "r²SCAN+rVV10 single point with independent-particle optics (12 atoms, 120 k-points, 60-point k-mesh for the optics, 130 bands, k·p interpolation between the k-points): 24 s on 16 vCPUs (AMD EPYC).", "r²SCAN+rVV10 single point with independent-particle optics (12 atoms, 120 k-points, 1 k-point for the optics, 18 empty bands): 12 s on 16 vCPUs (AMD EPYC).", "Together these used 17 vCPU-minutes."]}}